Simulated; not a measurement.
{"formula": "BaPd2AgIn4", "space_group": "R-3m", "property": "orbital make-up of the electronic states", "method": {"name": "r²SCAN, with Löwdin's projections of the states", "program": "our DFT code", "known_error": "In our tests on 61 crystals, our DFT code and VASP agreed within 0.05 eV on a centre and 1 point on a share nine times in ten, but another choice of orbitals often changes a share by 10 to 60% of itself, and typically moves a centre by 0.1 eV, or by 0.3 for an early metal's d and 0.7 for a metal's p."}, "notes": ["Our DFT code projects the states on free atoms' orbitals, made orthogonal by Löwdin's method, and our own script averages over energy, so counts and shares are approximate.", "A shell's centre is the mean energy of the middle 80% of its filled states, over all its element's atoms, and its marks are the means around their 10% and 90% points. Its count includes its share of the bonds, so a formally empty shell has one too.", "Energies are from the Fermi level, and states are counted down to −12 eV, or −17 for Ba 5p, In 5s and In 5p. A shell may have gaps between its marks, so its centre is a mean and needn't be a level. Weight in a distant band can pull a mark far out, and the centre too.", "Densities of states are of both spins, and are converged to about 5%, except beside narrow peaks and in dips. Those at the Fermi level are averaged over about 0.1 eV, so beside a steep edge they take in its tail.", "The rest of the states lies in shells that aren't named, such as most elements' outer s, or in no orbital, as between the atoms. Most metals' empty p shells aren't projected on, so their neighbours' counts and shares take in part of that weight.", "The empty d shell of Ba is projected on for the shares, and not for the counts.", "The d shell of Ba is wide enough to take in part of the neighbours' states, so its weight at the Fermi level can be too high.", "These states are calculated without spin–orbit coupling, which would split Ba 5p and In 5p."], "values": {"filled_shells": {"Ba 5p": {"electrons_per_atom": 5.9, "centre_eV": -14.03, "lower_mark_eV": -14.3, "upper_mark_eV": -13.9}, "Pd 4d": {"electrons_per_atom": 9.4, "centre_eV": -3.07, "lower_mark_eV": -4.4, "upper_mark_eV": -1.9}, "Ag 4d": {"electrons_per_atom": 9.7, "centre_eV": -5.58, "lower_mark_eV": -6.5, "upper_mark_eV": -4.1}, "In 5s": {"electrons_per_atom": 1.3, "centre_eV": -5.56, "lower_mark_eV": -8.3, "upper_mark_eV": -1.4}, "In 5p": {"electrons_per_atom": 2.2, "centre_eV": -2.91, "lower_mark_eV": -7.2, "upper_mark_eV": -0.5}}, "states_at_the_fermi_level_per_eV_per_atom": 0.41, "mean_states_per_eV_per_atom_in_ranges_from_the_fermi_level": {"−1.5 to 0 eV": 0.49, "−0.3 to 0 eV": 0.41, "0 to 0.3 eV": 0.44, "0 to 1.5 eV": 0.33}, "shares_at_the_fermi_level_percent": {"In 5p": 54, "Ba 5d": 17, "Pd 4d": 14, "In 5s": 7, "Ag 4d": 2, "the rest": 7}, "states_at_the_fermi_level_per_eV_per_atom_of_its_element": {"Ba 5d": 0.57, "Pd 4d": 0.23, "Ag 4d": 0.058, "In 5s": 0.055, "In 5p": 0.44}}, "structure": {"cell": {"a": 4.638, "c": 31.096}, "sites": [["Ba", "3a", 0, 0, 0], ["Pd", "6c", 0, 0, 0.2247], ["Ag", "3b", 0, 0, 0.5], ["In", "6c", 0, 0, 0.1302], ["In", "6c", 0, 0, 0.4076]], "relaxed_in": "r²SCAN", "starting_structure": "a calculated one from the Alexandria database"}, "ground_state": {"method": "r²SCAN", "program": "our DFT code", "energy_above_hull_meV_per_atom": 79, "magnetic_order": "none"}, "notes_on_the_results": {"notes": ["Within 1.5 eV of the Fermi level the density of states, per eV and atom and averaged over about 0.1 eV, is highest (0.72) at −1.15 eV. It stays above half of that from −2.12 to −0.93 eV, which reaches beyond those 1.5 eV. Within 1.5 eV of the Fermi level it is lowest (0.26) at +1.25 eV."]}, "run_times": {"this_property": ["Our DFT code, r²SCAN single point with density of states, 2 runs (8 atoms, 9×9×9 k-mesh, 17×17×17 k-mesh for the density of states): 23 to 64 s each on 16 vCPUs.", "Of these, the runs added for the analysis of the shells (methods run: r²SCAN) used 17 vCPU-minutes.", "Of these, the runs added for the analysis of the Fermi level (methods run: r²SCAN) used 6.1 vCPU-minutes.", "A calculation may also rest on runs that weren't added for it."]}}